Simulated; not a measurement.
{"formula": "SbAsSe3", "space_group": "Pnma", "property": "electric field gradients and quadrupole couplings", "method": {"name": "r²SCAN+rVV10", "program": "dft", "known_error": "In our tests on 74 crystals, 83 quadrupole couplings of various elements lay typically 10% from the measured ones, and within 25% four times in five, though small ones can be far off."}, "notes": ["The gradients are for atoms at rest. Vzz is the tensor's principal value of largest size. A coupling is the size of eQVzz/h, for the isotope's tabulated quadrupole moment Q (Stone, IAEA, INDC(NDS)-0833, 2021). A site's number counts its element's sites in the structure's order.", "Spin–orbit coupling is left out, which can move the gradients at and beside Sb. In our tests it moved some heavy elements' by next to nothing, and Bi's in Bi₂Se₃ by over half.", "The remaining notes are on the crystal's structure and ground state.", "Without spin–orbit coupling, a narrow gap in r²SCAN+rVV10 of a compound of Sb, Te, Hg or Tl can be too wide as well as too narrow."], "caution": "Some of these results are doubtful; see the notes after them.", "values": {"sites": {"Sb": {"Vzz_1e21_V_per_m2": -17.8, "asymmetry": 0.19, "isotope": "121Sb", "quadrupole_coupling_size_MHz": 234, "highest_NQR_line_MHz": 69.6}, "As": {"Vzz_1e21_V_per_m2": -1.76, "asymmetry": 0.05, "Vzz_axis": "at 50° to its shortest bond (to Se)", "isotope": "75As", "quadrupole_coupling_size_MHz": 13.3, "highest_NQR_line_MHz": 6.63}, "Se1": {"Vzz_1e21_V_per_m2": 15.5, "asymmetry": 0.87}, "Se2": {"Vzz_1e21_V_per_m2": -3.96, "asymmetry": 0.11}, "Se3": {"Vzz_1e21_V_per_m2": -15.5, "asymmetry": 0.95}}}, "structure": {"cell": {"a": 9.62, "b": 3.872, "c": 13.866}, "sites": [["Sb", "4c", 0.0293, 0.25, 0.1361], ["As", "4c", 0.1468, 0.25, 0.555], ["Se", "4c", 0.1656, 0.25, 0.9725], ["Se", "4c", 0.2991, 0.25, 0.7099], ["Se", "4c", 0.5023, 0.25, 0.1199]], "relaxed_in": "r²SCAN+rVV10", "starting_structure": "a calculated one from the Alexandria database"}, "ground_state": {"method": "r²SCAN+rVV10", "program": "dft", "energy_above_hull_meV_per_atom": 14, "magnetic_order": "none"}, "notes_on_the_results": {"notes": ["Among the atoms of As, Vzz lies along 2 different directions.", "By Löwdin's projections, As's p orbital along the axis of Vzz holds 0.92 electrons, and the two across it 0.90 each on average. These counts move charge from anions to cations, so they compare only between sites with like neighbours, and to about 0.03 electron. In our tests an imbalance of under 0.2 electron followed the gradient poorly.", "Where the asymmetry is near 1, Vzz's sign and axis say little."]}, "run_times": {"this_property": ["r²SCAN+rVV10 single point with electric field gradients (20 atoms, 72 k-points): 16 s on 16 vCPUs (AMD EPYC).", "r²SCAN+rVV10 single point (20 atoms, 72 k-points): 23 s on 16 vCPUs (AMD EPYC).", "Together these used 10 vCPU-minutes."]}}